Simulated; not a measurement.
{"kind": "a ferroelectric domain wall's energy and its barrier to moving", "material": "AlN", "phase": "wurtzite (P6₃mc), whose non-polar parent has flat hexagonal layers. That phase is assumed, and needn't be the stable one, nor switch in practice", "condition": "a bulk crystal strained across its polar axis, by −1% in both directions, with c relaxed, as in a film", "wall": "180° wall on (21-30), an IDB* with a kink every 2½ cells, whose step moves those kinks", "method": "Plane-wave PAW DFT at 0 K, with no applied field and no zero-point energy, in our DFT code, whose builds are named with the runs below. The main method is r²SCAN+rVV10, on whose forces the structures were relaxed. The periodic cell has 108 sites and two walls, and is 27 Å long. Its first two vectors are the single domain's, and its third was free, under that domain's own stress, so that the energies are enthalpies. The two domains were joined at a plane and relaxed, from 3 starts. The learned potential PET-MAD then relaxed 15 shaken or shifted copies of one wall, and found no other low form that passed our tests. The step is a climbing elastic band of 7 images, on which one wall moves by 1.01 Å to its next like place, everywhere at once. PET-MAD relaxed 4 starting paths, and DFT 2 of them, with steps that the potential proposed. All that was done again in r²SCAN and PBEsol, each from its own relaxed crystal. The values in LDA and HSE06 are single points on the main method's structures, stretched to each one's own lattice, which tend to agree better than separate relaxations would. Our DFT code's energies are on a 4×3×1 k-mesh through Γ, where the relaxations had it shifted, at a cutoff of 540 eV (510 in HSE06). Its search for lower electronic states was on for each of those points, which were closed shells, without spin. A real wall moves far more easily, by small nuclei and with the help of heat.", "numerical_checks": "In a few early wurtzites and PbTiO₃, VASP's wall energies and barriers on the same structures lay within 3% of these. In 19 walls a search three times as wide changed no energy by over 0.1%, and lowered no barrier by over 3.4 mJ/m² (7%). In short cells of 17 wurtzites and PbTiO₃ the RPA's wall energies lay 3 to 14% over r²SCAN's, and its barriers within 9%. In AgI, CuI and CuBr its energies were 25 to 290% higher, and its barriers up to 41%. In nine fluorites its energies lay within 3%, but for the Pbca wall's, which were about 10 mJ/m² (35 to 71%) lower, and its barriers were up to 54% higher. In longer cells GaN's values moved by under 1%, and the energy and barrier of PbTiO₃'s 90° wall by 1.5 and 11%.", "series": ["The 180° wall on (21-30), an IDB* with a kink every 2½ cells, whose step moves those kinks, in bulk AlN that is strained across its polar axis, changing the biaxial strain"], "lab_check": "No measured barrier or binding energy was found, nor any directly measured wall energy, so those are unchecked. The main method met five of six marks on walls' structure and gap, which were set beforehand. At GaN's (10-10) wall one domain's Ga layers lie 7.5 pm along c from the other's N layers, against a measured 8 ± 1 (7% less), and the wall expands by 4.7 pm, against 0 ± 4, which is the miss (1.7% of the planes' spacing; Labat et al., doi:10.1021/acsnano.5b03857). That plane is lower than (11-20), as is seen. The gap there is unchanged within 0.4%, where luminescence suggests a fall of 0.55% (arXiv:1607.04036). That met its mark only barely, so small changes of a gap shouldn't be trusted. In GaN with 31% Sc, the steps between facing columns are 2% larger for the metals, and 15% smaller for N, than those imaged in a film that its authors modelled at that share (arXiv:2312.08645).", "wall_energy_mJ_per_m2": {"r²SCAN+rVV10": 307.1, "r²SCAN": 292.0, "PBEsol": 303.2, "LDA": 319.4, "HSE06": 297.2}, "barrier_to_one_step_mJ_per_m2": {"r²SCAN+rVV10": 222.9, "r²SCAN": 222.4, "PBEsol": 204.4, "LDA": 215.9, "HSE06": 220.0}, "agreement": "The methods agree on the sign of the wall's energy, and span 9% of the largest value. The methods agree on the sign of the barrier, and span 8% of the largest value.", "frame": "The wall lies in the xy plane, with the domain A above it and B below, and a step moves it upwards, so that B grows. From the non-polar parent, A's cations are shifted against its anions towards +x, and B's towards −x, and at a 90° wall both towards +z as well. A row is a line of atoms along x.", "in_r²SCAN+rVV10": {"single_domain": {"lattice_Å": {"a": 3.073, "c": 5.0}, "tensile_stress_GPa": {"a": -5.1, "c": 0.0}, "change_of_polarisation_as_the_wall_passes_by_Berry_phases_µC_per_cm2": 279.4}, "expansion_across_the_wall_pm": 3, "offset_of_A's_cation_lattice_from_B's_along_x_and_y_pm": [71, 0], "rows_across_the_wall": {"columns": "element, height above the wall (Å), shift along x (Å) from the middle of its three anions in the basal plane and the two along c", "rows": ["Al -6.4 -0.605", "Al -5.7 -0.605", "Al -5.4 -0.605", "Al -4.7 -0.604", "Al -4.4 -0.608", "Al -3.7 -0.606", "Al -3.4 -0.608", "Al -2.7 -0.608", "Al -2.3 -0.611", "Al -1.7 -0.610", "Al -1.3 -0.493", "Al -0.7 -0.495", "Al -0.3 -0.496", "Al 0.3 0.496", "Al 0.7 0.495", "Al 1.3 0.493", "Al 1.7 0.610", "Al 2.3 0.611", "Al 2.7 0.608", "Al 3.4 0.608", "Al 3.7 0.606", "Al 4.4 0.608", "Al 4.7 0.604", "Al 5.4 0.605", "Al 5.7 0.605", "Al 6.4 0.605", "Al 6.7 0.605"]}, "bonds_and_charges": {"about": "An ion's neighbours are the counter-ions within 1.27 times the mean of its three shortest bonds.", "in_a_domain": {"Al": {"ions_by_number_of_neighbours": {"4": 2}, "shortest_mean_longest_bond_Å": [1.874, 1.88, 1.895], "least_and_most_Bader_charge": [2.5, 2.5]}, "N": {"least_and_most_Bader_charge": [-2.5, -2.5]}}, "within_2.9_Å_of_the_wall": {"Al": {"ions_by_number_of_neighbours": {"4": 12}, "shortest_mean_longest_bond_Å": [1.841, 1.872, 1.915], "least_and_most_Bader_charge": [2.5, 2.51]}, "N": {"least_and_most_Bader_charge": [-2.51, -2.5]}}, "the_same_at_the_top_of_the_step": {"Al": {"ions_by_number_of_neighbours": {"3": 1, "4": 10}, "shortest_mean_longest_bond_Å": [1.825, 1.869, 1.958], "least_and_most_Bader_charge": [2.49, 2.51]}, "N": {"least_and_most_Bader_charge": [-2.52, -2.48]}}}, "step": {"wall's_area_in_the_cell_Å2": 40.6, "images'_energies_meV": [0, 285, 565, 448, 565, 382, 93, 3, 0], "share_of_the_step's_dipole_by_formal_charges": [0.0, 0.14, 0.32, 0.52, 0.68, 0.82, 0.93, 1.0, 1.0], "furthest_move": "Al, by 0.69 Å", "order": "The cell's 2 moving rows go one after another.", "field_that_would_tilt_every_image_below_the_start_to_first_order_MV_per_cm": 28.0}}, "in_r²SCAN": {"lattice_Å": {"a": 3.076, "c": 5.006}, "tensile_stress_GPa": {"a": -5.1, "c": 0.0}, "change_of_polarisation_as_the_wall_passes_by_Berry_phases_µC_per_cm2": 278.8}, "in_PBEsol": {"lattice_Å": {"a": 3.082, "c": 5.012}, "tensile_stress_GPa": {"a": -4.7, "c": 0.0}, "change_of_polarisation_as_the_wall_passes_by_Berry_phases_µC_per_cm2": 277.3}, "band_edges": {"about": "On the k-mesh, with the potentials lined up in the middles of the domains.", "r²SCAN+rVV10": {"gap_of_a_single_domain_eV": 5.11, "gap_of_the_cell_with_walls_eV": 4.976, "shifts_of_its_valence_and_conduction_edges_eV": [0.11, -0.02]}, "HSE06": {"gap_of_a_single_domain_eV": 5.846, "gap_of_the_cell_with_walls_eV": 5.719, "shifts_of_its_valence_and_conduction_edges_eV": [0.11, -0.02]}}, "structure_in_r²SCAN+rVV10": {"about": "The atoms within 5.5 Å of the plane where the domains were joined, in Å.", "cell": [[5.0, 0.0, 0.0], [0.0, 8.129, 0.0], [0.0, 2.9, 27.224]], "atoms": ["Al 2.065 4.646 -5.382", "N 0.171 4.645 -5.382", "Al -0.433 0.000 -4.707", "N 2.670 0.000 -4.708", "Al 2.064 1.743 -4.378", "N 0.171 1.743 -4.375", "Al -0.435 5.226 -3.706", "N 2.670 5.223 -3.705", "Al 2.063 6.964 -3.371", "N 0.170 6.966 -3.366", "Al -0.437 2.321 -2.695", "N 2.675 2.326 -2.701", "Al 2.061 4.062 -2.360", "N 0.175 4.060 -2.365", "Al -0.440 7.554 -1.684", "N 2.678 7.547 -1.693", "Al 2.076 1.149 -1.393", "N 0.161 1.152 -1.386", "Al -0.426 4.674 -0.712", "N 2.664 4.661 -0.709", "Al 2.074 6.374 -0.378", "N 0.165 6.385 -0.372", "Al 0.264 1.755 0.379", "N 2.173 1.744 0.374", "Al 2.764 3.455 0.713", "N -0.326 3.468 0.710", "Al 0.262 6.980 1.395", "N 2.177 6.977 1.387", "Al 2.778 0.575 1.686", "N -0.340 0.582 1.694", "Al 0.277 4.068 2.361", "N 2.163 4.069 2.366", "Al 2.775 5.808 2.697", "N -0.337 5.803 2.703", "Al 0.275 1.165 3.373", "N 2.169 1.163 3.368", "Al 2.773 2.903 3.706", "N -0.332 2.906 3.705", "Al 0.274 6.386 4.380", "N 2.168 6.386 4.377", "Al 2.772 8.129 4.708", "N -0.332 8.129 4.709", "Al 0.273 3.484 5.382", "N 2.168 3.484 5.382"]}, "run_times": ["r²SCAN+rVV10 relaxation of the unit cell in our DFT code, with starts or steps proposed by the learned potential PET-MAD, and its Berry phases, 2 runs (4 atoms): 26 to 28 s each on 8 vCPUs (AMD EPYC).", "r²SCAN+rVV10 relaxations and elastic bands of a clean wall in our DFT code, with starts or steps proposed by the learned potential PET-MAD (108 atoms): 1,494 s on 8 vCPUs (AMD EPYC).", "r²SCAN+rVV10 single points in our DFT code, with a search for lower electronic states (108 atoms): 87 s on 8 vCPUs (AMD EPYC).", "LDA relaxation of the unit cell in our DFT code, with starts or steps proposed by the learned potential PET-MAD, and its Berry phases, 2 runs (4 atoms): 17 to 21 s each on 8 vCPUs (AMD EPYC).", "LDA single points in our DFT code, with a search for lower electronic states (108 atoms): 73 s on 8 vCPUs (AMD EPYC).", "HSE06 relaxation of the unit cell in our DFT code, with starts or steps proposed by the learned potential PET-MAD, 2 runs (4 atoms): 19 to 30 s each on 8 vCPUs (AMD EPYC).", "HSE06 single points in our DFT code, with a search for lower electronic states (108 atoms): 33 s on one H200.", "r²SCAN relaxation of the unit cell in our DFT code, with starts or steps proposed by the learned potential PET-MAD, and its Berry phases, 2 runs (4 atoms): 22 to 35 s each on 8 vCPUs (AMD EPYC).", "r²SCAN relaxations and elastic bands of a clean wall in our DFT code, with starts or steps proposed by the learned potential PET-MAD (108 atoms): 1,121 s on 8 vCPUs (AMD EPYC).", "r²SCAN single points in our DFT code, with a search for lower electronic states (108 atoms): 74 s on 8 vCPUs (AMD EPYC).", "PBEsol relaxation of the unit cell in our DFT code, with starts or steps proposed by the learned potential PET-MAD, and its Berry phases, 2 runs (4 atoms): 20 to 31 s each on 8 vCPUs (AMD EPYC).", "PBEsol relaxations and elastic bands of a clean wall in our DFT code, with starts or steps proposed by the learned potential PET-MAD (108 atoms): 826 s on 8 vCPUs (AMD EPYC).", "PBEsol single points in our DFT code, with a search for lower electronic states (108 atoms): 53 s on 8 vCPUs (AMD EPYC)."]}